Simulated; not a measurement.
{"formula": "CsNa2CrO4", "space_group": "I-42m", "property": "refractive index and optical absorption", "method": {"name": "r²SCAN+U by independent particles, moved to HSE06's gap, without excitons, local fields, phonons or spin–orbit coupling", "program": "dft", "known_error": "We have no test on magnets, and in our tests on 54 other crystals with direct gaps over 1.2 eV, it missed the refractive index measured below the gap by 3% on average."}, "notes": ["The onsets share the error of HSE06's gap. In our tests on 44 magnetic insulators of 3d metals, HSE06 missed the measured gap, mostly an edge of absorption, by 0.7 eV on average, and was usually too wide.", "The remaining notes are on the crystal's structure and ground state.", "r²SCAN+U can choose the wrong magnetic order, or give one to a crystal that really has none."], "caution": "Some of these results are doubtful; see the notes after them.", "structure": {"cell": {"a": 5.855, "c": 7.715}, "sites": [["Cs", "2a", 0, 0, 0], ["Na", "4d", 0, 0.5, 0.25], ["Cr", "2b", 0, 0, 0.5], ["O", "8i", 0.165, 0.165, 0.3674]], "relaxed_in": "r²SCAN+U (U = 1 eV on Cr)", "starting_structure": "a calculated one from the Alexandria database"}, "values": {"refractive_index_at_long_wavelengths": 1.76, "electronic_permittivity": 3.11, "refractive_index_at_589_nm": 1.8, "refractive_index_at_589_nm_by_polarisation": {"across c": 1.81, "along c": 1.79}, "birefringence_at_long_wavelengths": 0.013, "birefringence_at_589_nm": 0.023, "abbe_number": null, "onset_of_direct_absorption_at_1_per_μm_eV": 4.23, "onset_above_band_gap_eV": 1.7, "onset_of_direct_absorption_at_10_per_μm_eV": 4.27, "direct_absorption_at_589_nm_per_μm": 0, "efficiency_of_an_ideal_solar_cell_0.5_μm_thick_by_direct_absorption_percent": 0.7}, "ground_state": {"method": "r²SCAN+U", "program": "dft", "energy_above_hull_meV_per_atom": 27, "magnetic_order": "antiferromagnetic"}, "notes_on_the_results": {"notes": ["Every transition is moved up by 1.79 eV, which makes the least direct gap 2.58 eV, as in HSE06. The band gap in HSE06 is 2.53 eV, and without phonons nothing is absorbed between the two.", "The transition across r²SCAN+U's least direct gap is forbidden or nearly so: its Kane energy 2|p|²/m is under 0.01 eV. No transition at that point up to 3.0 eV higher has a mean Kane energy of 1 eV.", "Direct absorption that is under 1 per μm, but can still matter in a thick piece, begins at the least direct gap of 2.58 eV.", "Some polarisation reaches 1 per μm at 4.22 eV, and at 4.66 eV all of them do, a spread of 0.44 eV. By axis, it is first reached at 4.22 eV across c and 4.62 eV along c. In between, the strongest absorption falls back to 0.02 per μm, at 4.59 eV.", "Up to 10 eV, the mean ε₂, smoothed by 0.1 eV, has 6 peaks, of which the lowest in energy and the most prominent are 0.76 at 4.3 eV, 2.0 at 5.1 eV, 2.5 at 6.0 eV and 5.1 at 8.5 eV.", "The mean index rises by 0.0305 from 656 to 486 nm, for an Abbe number of 26.3, which doesn't count, since the crystal absorbs at or near those wavelengths.", "Sunlight (AM1.5G) offers 5.9 mA/cm² above the band gap of 2.53 eV, of which a film 500 nm thick on a mirror, with no reflection at its front, absorbs 0.4 by direct transitions. With only the radiative loss of a perfect absorber with that gap, a film's efficiency would be 0.7%. That is as uncertain as the absorption near the edge.", "The shift exceeds the gap that it corrects, so the strength of the absorption near the edge is uncertain. Where that absorption is strong, the index is uncertain too, even at long wavelengths. In a magnet one shift for all transitions is crude, and those within an ion's own shell, which colour many such crystals, are missing.", "The remaining notes are on the crystal's structure and ground state.", "In our tests on oxides of tetravalent or pentavalent Cr, so narrow a gap in r²SCAN with a U was typically a quarter of HSE06's. So it may be several times too narrow, though the only one that we could set against measurement was too wide."]}, "run_times": {"this_property": ["HSE06 single point (16 atoms, 32 k-points, spin-polarised): 13 s on 16 vCPUs (AMD EPYC).", "r²SCAN+U single point with independent-particle optics (16 atoms, 150 k-points, 75-point k-mesh for the optics, 129 bands, k·p interpolation between the k-points, spin-polarised): 2.7 min on 4 vCPUs (Intel Xeon).", "r²SCAN+U single point with independent-particle optics (16 atoms, 150 k-points, 1 k-point for the optics, 32 empty bands, spin-polarised): 2.2 min on 4 vCPUs (Intel Xeon).", "Together these used 23 vCPU-minutes."]}}